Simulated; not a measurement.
{"formula": "BaCuSn2", "space_group": "Cmcm", "property": "electric field gradients and quadrupole couplings", "method": {"name": "r²SCAN", "program": "dft", "known_error": "In our tests on 74 crystals, 83 quadrupole couplings of various elements lay typically 10% from the measured ones, and within 25% four times in five, though small ones can be far off."}, "notes": ["The gradients are for atoms at rest. Vzz is the tensor's principal value of largest size. A coupling is the size of eQVzz/h, for the isotope's tabulated quadrupole moment Q (Stone, IAEA, INDC(NDS)-0833, 2021). A site's number counts its element's sites in the structure's order.", "Spin–orbit coupling is left out, which can move the gradients at and beside Sn. In our tests it moved some heavy elements' by next to nothing, and Bi's in Bi₂Se₃ by over half."], "caution": "Some of these results are doubtful; see the notes after them.", "structure": {"cell": {"a": 4.833, "b": 19.423, "c": 4.673}, "sites": [["Ba", "4c", 0, 0.109, 0.25], ["Cu", "4c", 0, 0.3204, 0.25], ["Sn", "4c", 0, 0.4568, 0.25], ["Sn", "4c", 0, 0.7491, 0.25]], "relaxed_in": "r²SCAN", "starting_structure": "a calculated one from the Materials Project"}, "values": {"sites": {"Ba": {"Vzz_1e21_V_per_m2": -3.02, "asymmetry": 0.55, "isotope": "137Ba", "quadrupole_coupling_size_MHz": 17.2, "highest_NQR_line_MHz": 9.04}, "Cu": {"Vzz_1e21_V_per_m2": -0.93, "asymmetry": 0.95, "Vzz_axis": "along b (towards a neighbouring Sn)", "isotope": "63Cu", "quadrupole_coupling_size_MHz": 4.97, "highest_NQR_line_MHz": 2.83}, "Sn1": {"Vzz_1e21_V_per_m2": 9.07, "asymmetry": 0.48}, "Sn2": {"Vzz_1e21_V_per_m2": -19.4, "asymmetry": 0.36}}}, "ground_state": {"method": "r²SCAN", "program": "dft", "energy_above_hull_meV_per_atom": 25, "magnetic_order": "none"}, "notes_on_the_results": {"notes": ["At Cu, a coarser mesh of k-points changes the gradient by 10%.", "By Löwdin's projections, Cu's d orbitals hold 9.74 electrons, and dxy + dx²−y² − (dxz + dyz)/2 − dz² is −0.01, with z along the axis of Vzz. These counts move charge from anions to cations, so they compare only between sites with like neighbours, and to about 0.03 electron. A positive imbalance makes Vzz more positive, but uneven p orbitals, which aren't counted, often outweigh it.", "At Ba, Sn1 and Sn2, a coarser mesh of k-points may change the gradient by up to a quarter, or by 0.04 × 10²¹ V/m² where it is small.", "Where the asymmetry is near 1, Vzz's sign and axis say little."]}, "run_times": {"this_property": ["r²SCAN single point with electric field gradients, 2 runs (8 atoms): 10 s (880 k-points) and 18 s (1,728 k-points) on 16 vCPUs (AMD EPYC).", "r²SCAN single point (8 atoms, 432 k-points): 36 s on 4 vCPUs (AMD EPYC).", "Together these used 9.9 vCPU-minutes."]}}